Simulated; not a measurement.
{"formula": "CaMnBi2", "space_group": "P4/nmm", "property": "dilute substitutional solute", "of": {"solute": "Pd"}, "method": {"name": "r²SCAN+rVV10 supercell, relaxed in a fixed cell and corrected for its strain", "program": "dft", "known_error": "In pure non-magnetic metals, plain r²SCAN missed 22 measured heats of solution by 0.13 eV on average and up to 0.5, 32 changes of volume by 0.6 Å³ and up to 3.8, with transition metals' the worst, and 18 bindings with a vacancy by 0.07 eV and up to 0.2, and all three heats at saturation were 0.3 to 0.7 eV too high; no compound was checked; no magnet was checked in this functional."}, "notes": ["One atom of Pd took the place of one of Mn or Bi or Ca in an antiferromagnetic supercell of 48 atoms that repeats every 10.0 Å, and the atoms were relaxed in the fixed cell. Each of four unlike sites was calculated.", "An element's sites are numbered in the order in which the structure lists them.", "The values leave out spin–orbit coupling.", "The remaining notes are on the crystal's structure and ground state.", "r²SCAN+rVV10 can give a metal moments that are too large, or that the real one lacks, and can choose the wrong order."], "caution": "Some of these results are doubtful; see the notes after them.", "structure": {"origin_choice": 2, "cell": {"a": 4.472, "c": 11.052}, "sites": [["Ca", "2c", 0.25, 0.25, 0.2696], ["Mn", "2a", 0.75, 0.25, 0], ["Bi", "2b", 0.75, 0.25, 0.5], ["Bi", "2c", 0.25, 0.25, 0.8404]], "relaxed_in": "r²SCAN+rVV10", "starting_structure": "a measured one from the Crystallography Open Database"}, "values": {"replaces": "Mn", "heat_of_solution_from_its_element_eV": -0.26, "chemical_potential_of_the_replaced_atom_for_that_heat_from_its_element_eV": -0.15, "heat_of_solution_at_saturation_eV": 0.68, "change_of_volume_Å3_per_solute_atom": -6.8, "solute_moment_μB": 0.1}, "ground_state": {"method": "r²SCAN+rVV10", "program": "dft", "energy_above_hull_meV_per_atom": 0, "magnetic_order": "antiferromagnetic"}, "notes_on_the_results": {"notes": ["Its heat of solution on Mn is −0.26 eV, counted from fcc Pd (space group Fm-3m, ferromagnetic in r²SCAN+rVV10, unlike the real metal; the moments lower that metal by about 10 meV per Pd atom), so dissolving it gives off heat. That is for the growth of the host that favours the solute most, with a chemical potential, counted from the element at 0 K, of −0.15 eV for Mn, in equilibrium with solid CaBi₂ from the Materials Project. The heat would be −0.16 eV on Bi1, 0.95 eV on Ca and 1.07 eV on Bi2, in the growth that favours each. So those differences needn't be site preferences. The Pd prefers the site of Mn to that of Bi1 by 0.22 eV where the host is grown poorest in Mn, the site of Bi1 to that of Mn by 0.05 eV where it is poorest in Bi, and the site of Mn to that of Bi1 by 0.18 eV where it is poorest in Ca. At saturation the heat on Mn is 0.68 eV, with chemical potentials, counted from the elements at 0 K, of −0.94 eV for Pd and −0.15 eV for Mn, in equilibrium with solid CaBi₂ from the Materials Project and solid MnPd from the Materials Project. The higher the heat at saturation, the less dissolves.", "With the Pd on Mn, relaxing moves the nearest atoms: 4 Bi by 0.05 Å outwards on average; 4 Mn by 0.08 Å inwards on average. The Pd ends 0.09 Å off the site, and as nearest neighbours has 4 Bi at 2.88 to 2.94 Å and 4 Mn at 2.96 to 3.19 Å. By the cell's stress and the host's bulk modulus, each atom of Pd would shrink the crystal by 6.8 Å³, or 25% of a mean atom's volume. The Pd has a moment of 0.11 μB. A real solute's may fluctuate or be screened, which this calculation can't show, and its size and heat depend on it. The cell has a net moment of 4.65 μB, along the solute's.", "On Bi1 the Pd would change the volume by −22.0 Å³, has next to no moment, and has 4 Bi at 2.81 to 2.88 Å and 4 Ca at 3.40 Å. On Ca it would change the volume by −2.0 Å³, ends 0.99 Å off the site, has next to no moment, and has 4 Bi at 2.76 to 2.79 Å. On Bi2 it would change the volume by −11.2 Å³, has next to no moment, and has 4 Mn at 2.62 Å and 4 Ca at 3.32 Å.", "No site between the atoms was calculated. Each cell was relaxed again after the Pd had been pushed 0.3 Å off its place, so that no symmetry could hold it. That lowered the cell's energy by 0.06 eV for the lone Pd on Mn, and the results above are for that form. A lower form may still have been missed. Zero-point motion and the entropy of vibrations are left out.", "The remaining notes are on the crystal's structure and ground state.", "Spin–orbit coupling takes the ground state's density of states at the Fermi level from 0.23 to 0.31 per eV per atom."]}, "run_times": {"this_property": ["Choice of a supercell: 2 s on 16 vCPUs (Intel Xeon).", "r²SCAN+rVV10 single point, 21 runs (spin-polarised): from 86 s (48 atoms, 12 k-points) to 27 min (48 atoms, 120 k-points) on 16 vCPUs (Intel Xeon), summing to 2.6 h.", "r²SCAN+rVV10 relaxation in a fixed cell, 13 runs (48 atoms, 12 k-points, spin-polarised): from 2.1 min (5 steps) to 7.8 min (11 steps) on 16 vCPUs, summing to 52 min.", "Together these used 55 vCPU-hours.", "Its runs, timed or not, include those on the perfect crystal, but not any shared ones behind its elements' energies and its competing phases."]}}